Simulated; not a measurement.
{"formula": "TlCl", "space_group": "Pm-3m", "property": "a calculation that gave no result", "of": "relaxed structure and ground state", "method": {"name": "AM05", "program": "VASP 6.6.1", "in_general": "The crystal is relaxed with density functional theory in VASP, a plane-wave PAW code, using AM05, a GGA functional, with spin. DFT starts from a learned potential's guess (PET-MAD or PET-OMat) where that lies near the starting structure, and from the starting structure too where the guess goes far. A few collinear magnetic orders are tried wherever a moment survives, and the relaxation keeps the starting symmetry unless such an order lowers it. All this is at 0 K, for perfectly ordered crystals, without zero-point energy, spin–orbit coupling, a Hubbard U or long-range dispersion forces. VASP gives the energies, forces and stresses, and our own optimiser moves the atoms and the cell, with the stress corrected for the finite cutoff."}, "notes": ["Its times may leave out other runs that it had begun."], "structure": {"relaxed_in": null, "starting_structure": "a measured one from the Crystallography Open Database", "before_relaxation": {"space_group": "Pm-3m", "cell": {"a": 3.834}, "sites": [["Tl", "1a", 0, 0, 0], ["Cl", "1b", 0.5, 0.5, 0.5]]}}, "notes_on_the_results": {"notes": ["Elemental Cl couldn't be calculated in AM05, for the formation energy, and our set-up then gave none of the crystal's values."]}, "run_times": {"this_calculation": ["The learned potential PET-MAD, first guess at the structure, which DFT may not use (2 atoms): 14 s on 4 vCPUs (AMD EPYC).", "VASP, AM05 single point (2 atoms, 5×5×5 k-mesh, spin-polarised, light settings): 10 s on 16 vCPUs (Intel Xeon).", "The learned potential PET-OMat, finite-difference Hessian to precondition DFT's relaxation, 2 runs (2 atoms): 9 to 11 s each on 4 vCPUs (AMD EPYC).", "VASP, AM05 relaxation, 2 runs (2 atoms, 3 steps): 23 s (5×5×5 k-mesh) and 27 s (500 k-points) on 16 vCPUs (Intel Xeon).", "Together these used 18 vCPU-minutes."]}}